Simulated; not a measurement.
{"formula": "Y3Cu4Zn2", "space_group": "C2/m", "property": "Bader charges", "method": {"name": "r²SCAN, with Bader's analysis of the density", "program": "our DFT code", "known_error": "In our tests on over 100 crystals, our DFT code's and VASP's mean charges of an element differed by 0.01 e in the median, and by about 0.3 e at most, in perchlorates, where our DFT code's match a calculation with all the electrons."}, "notes": ["A Bader charge is not an oxidation state: in a salt it's usually smaller, and in an alloy it also counts how the atoms share the space.", "Our own script averages the atoms' charges, and gives any maximum of the density on a bond between two like atoms of a non-metal or metalloid to those atoms.", "Electrons between the atoms, as in an electride, count as an atom's unless the density has a maximum there."], "values": {"mean_charges_e": {"Y": 1.68, "Cu": -0.92, "Zn": -0.68}, "mean_basin_volumes_Å3": {"Y": 16.0, "Cu": 20.2, "Zn": 20.1}}, "structure": {"cell": {"a": 10.395, "b": 4.255, "c": 8.167, "beta": 110.46}, "sites": [["Y", "2a", 0, 0, 0], ["Y", "4i", 0.3419, 0, 0.3241], ["Cu", "4i", 0.066, 0, 0.3993], ["Cu", "4i", 0.2765, 0, 0.9432], ["Zn", "4i", 0.3751, 0, 0.7093]], "relaxed_in": "r²SCAN", "starting_structure": "a calculated one from the Alexandria database"}, "ground_state": {"method": "r²SCAN", "program": "our DFT code", "energy_above_hull_meV_per_atom": 22, "magnetic_order": "none"}, "run_times": {"this_property": ["Our DFT code, r²SCAN single point with Bader charges (9 atoms, 576 k-points): 18 s on 16 vCPUs (AMD EPYC)."]}}